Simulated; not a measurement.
{"formula": "SiC", "space_group": "F-43m", "property": "relaxed structure and ground state", "method": {"name": "vdW-DF2", "program": "VASP 6.6.1", "in_general": "The crystal is relaxed with density functional theory in VASP, a plane-wave PAW code, using vdW-DF2, a nonlocal van der Waals functional, with spin. DFT starts from a learned potential's guess (PET-MAD or PET-OMat) where that lies near the starting structure, and from the starting structure too where the guess goes far. A few collinear magnetic orders are tried wherever a moment survives, and the relaxation keeps the starting symmetry unless such an order lowers it. All this is at 0 K, for perfectly ordered crystals, without zero-point energy, spin–orbit coupling or a Hubbard U. VASP gives the energies, forces and stresses, and our own optimiser moves the atoms and the cell, with the stress corrected for the finite cutoff."}, "values": {"volume_Å3_per_atom": 10.82, "density_g_per_cm3": 3.08, "formation_energy_eV_per_atom": -0.12, "band_gap_eV": 1.97, "least_direct_gap_eV": 4.98, "magnetic_order": "none"}, "structure": {"cell": {"a": 4.424}, "sites": [["Si", "4a", 0, 0, 0], ["C", "4c", 0.25, 0.25, 0.25]], "relaxed_in": "vdW-DF2", "starting_structure": "a measured one from the Crystallography Open Database", "before_relaxation": {"space_group": "F-43m", "cell": {"a": 4.358}, "sites": [["Si", "4a", 0, 0, 0], ["C", "4c", 0.25, 0.25, 0.25]]}}, "measured": ["Measured at an unlisted temperature: a = 4.358 Å (Burdick and Owen, Journal of the American Chemical Society, 1918; COD 1011031). Cells that old were often given in kX units, and so may be 0.2% too short. The relaxed volume is 4.6% larger."], "notes_on_the_results": {"notes": ["Relaxed SiC: space group F-43m, 2 atoms in the primitive cell, 10.82 Å³ per atom, 3.08 g/cm³", "Neighbours: Si has 4 C at 1.92 Å [SiC₄ tetrahedron]. C has 4 Si at 1.92 Å. The shortest Si–Si distance is 3.13 Å.", "Formation energy: −0.120 eV per atom, from Si (space group Fd-3m) and graphite (space group P6_3/mmc).", "Magnetism: no moments survive from a start with parallel spins.", "Band gap (vdW-DF2): 1.97 eV, indirect, from Γ to X. The least direct gap is 4.98 eV, at X."]}, "run_times": {"this_calculation": ["VASP, vdW-DF2 single point, 2 runs (2 atoms): 9 s (6×6×6 k-mesh, spin-polarised, light settings) and 11 s (10×10×10 k-mesh) on 16 vCPUs (AMD EPYC).", "The learned potential PET-OMat, finite-difference Hessian to precondition DFT's relaxation (2 atoms): 10 s on 4 vCPUs (AMD EPYC).", "VASP, vdW-DF2 relaxation (2 atoms, 6×6×6 k-mesh, 3 steps): 12 s on 16 vCPUs (AMD EPYC).", "VASP, vdW-DF2 single point with band energies (2 atoms, 432 k-points, bands at 151 k-points): 28 s on 16 vCPUs (AMD EPYC).", "Together these used 17 vCPU-minutes."]}}